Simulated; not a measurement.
{"formula": "Ni5Pd4", "space_group": "I4/mmm", "property": "optical response and colour of a metal", "method": {"name": "r²SCAN", "program": "dft", "known_error": "In our tests on 21 metals, its reflectance near 633 nm missed the measured one by 4 percentage points in the median, but by 19 to 28 in copper, TiN and AuAl₂, and in an earlier test by 38 in VN."}, "notes": ["The spectrum is that of independent particles, without local fields or spin–orbit coupling. The free electrons' damping isn't calculated, but taken as 0.1 eV. The transitions between bands are smeared by 0.1 eV, and their lifetimes, which would smooth peaks and dips, are left out.", "A reflectance is a flat surface's at normal incidence, and the colour is that of its mirror reflection in daylight. They and ε are means over polarisations. The film is free-standing and has that mean ε, and the sunlight is AM1.5G. The sphere is far smaller than the wavelength, and a value for a range is a mean over photon energy.", "These are the figures of the magnetic order that is given, and can change much with that order. The plasma energy and colour can be far off if the moments are false.", "The lowest plasmon is taken as the first energy at which ε₁ rises through zero with an ε₂ under 2, or under 5 if that zero is sharp.", "The remaining notes are on the crystal's structure and ground state.", "r²SCAN can give a metal moments that are too large, or that the real one lacks, and can choose the wrong order."], "structure": {"cell": {"a": 7.818, "c": 3.725}, "sites": [["Ni", "2a", 0, 0, 0], ["Ni", "8h", 0.3399, 0.3399, 0], ["Pd", "8i", 0.3204, 0, 0]], "relaxed_in": "r²SCAN", "starting_structure": "a calculated one from the Alexandria database"}, "values": {"unscreened_plasma_energy_of_free_electrons_eV": 6.3, "polarisation_of_plasmon_and_onset": "none, as they are those of the mean ε", "lowest_plasmon_eV": null, "interband_onset_eV": null, "reflectance_percent": {"450 nm": 61, "550 nm": 71, "633 nm": 73, "650 nm": 74}, "permittivity_at_633_nm": {"ε1": -17, "ε2": 19}, "interband_ε2": {"0.5 eV": 88, "0.75 eV": 49, "1 eV": 38, "1.25 eV": 34, "1.5 eV": 28, "2 eV": 18, "3 eV": 10, "5 eV": 4.9}, "plasmonic_quality_−ε1/ε2_at_633_nm": 0.91, "colour_CIELAB": {"L*": 87, "a*": -2, "b*": 7, "C*": 8}, "sunlight_absorbed_by_an_opaque_piece_percent": 26, "daylight_through_a_10_nm_film_percent": 23, "width_of_hyperbolic_range_eV": 0.0, "absorption_of_a_small_sphere_in_water_um2_per_um3": {"400 to 700 nm": 17, "700 to 1350 nm": 3.1}, "mean_interband_ε2_from_800_to_2500_nm": 43}, "ground_state": {"method": "r²SCAN", "program": "dft", "energy_above_hull_meV_per_atom": 31, "magnetic_order": "ferromagnetic"}, "notes_on_the_results": {"notes": ["The mean ε₁ first rises through zero at 8.19 eV, but with an ε₂ of 2.1 that is too damped to count as a plasmon. With such a loss a zero counts only if its width is under a fifth of its energy, and this one's width is 3.88 eV. The mean ε has no plasmon up to 24 eV.", "The mean ε₂ of the transitions between bands is already over 1 at 0.3 eV, the lowest energy that is looked at, so no onset is given.", "The absorption of a small sphere of it in water has no strong, clear peak between 0.5 and 5 eV, but rises to 104 μm² per μm³ by 5 eV. The sphere's plasmon needs ε₁ near −3.5 and a small ε₂."]}, "run_times": {"this_property": ["r²SCAN single point with independent-particle optics (9 atoms, 1,029 k-points, 82 empty bands, spin-polarised): 12 min on 16 vCPUs (AMD EPYC)."]}}